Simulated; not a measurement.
{"what": "The passage of one Al atom through graphene with a divacancy.", "series": ["Metals through graphene with a divacancy (the metal changes)", "Al through openings in graphene (the opening changes)", "Al through sheets with a divacancy (the sheet changes)"], "method": "Plane-wave PAW DFT in our DFT code, with a smooth cutoff about 390 eV, Gaussian smearing of 0.05 eV, a dipole correction and a search for lower electronic states at each minimum and top. Structures, and every value that names no other method, are from r²SCAN+rVV10 on a shifted 2×2 k-mesh, at its own lattice constant. The values of HSE06+rVV10, rev-vdW-DF2, RPBE are single points at those structures, and not their own minima or saddles. HSE06's rVV10 has our DFT code's own fitted damping. RPBE has no dispersion. Each value under energies includes the change that r²SCAN+rVV10 gave on a shifted 4×4 k-mesh. The periodic cell is neutral, with one guest, and the sheet free-standing, with no substrate, metal film or field. Energies are static, with no zero-point or thermal terms, and with collinear spin and no spin–orbit coupling.", "search": "The learned potential PET-MAD-S 1.6 proposed the structures: it dropped the atom on up to ten spots of each face (or of one, where they're alike) and put it at 16 random places in the sheet, all within 2.5 Å of the defect's middle, and relaxed 3 ways through, of which 1 had its minima relaxed in DFT. The minima and tops given here were then relaxed in r²SCAN+rVV10, with every atom free and the cell fixed, the tops by a climbing elastic band. The atom was also dropped into the widest channel in r²SCAN+rVV10 itself. The path is the lowest over all those hops, which may be joined through copies by symmetry. Hops that looked far lower than the highest weren't climbed. No path was tried on which the atom stays behind in place of one of the sheet's, so a lower route may exist.", "lab_check": "The barriers are unchecked, as we found no measured one for a metal's passage through a known opening. Against related measurements, mostly on supported sheets or bulk crystals, r²SCAN+rVV10 missed two of our marks. Taking a top under the free atom's energy plus 0.3 eV as passable, it gave 4 of 5 reported outcomes (3 of them inferred with DFT's help), but not the only one that was blocked, Au at bilayer silica. For K on graphene it gave a binding 46% (0.46 eV) stronger, and a height just over 7% lower, than those on graphite, against marks of 25% and 7%. It met our marks on 6 bond lengths in graphene's holes (1.2% off on average; 4 are EXAFS fits of N-doped carbon powders) and on adatoms' sites and magnetism (5 of 6 right, but not Co's site).", "known_errors": "The search can miss a lower path or minimum. A second one, with other random starts and twice the effort, moved 5 of 58 random cases' barriers by over 0.1 eV: one down by 0.4 eV (53%), and four up by 8 to 14%. Another learned potential led DFT to a barrier over 0.1 eV lower in 2 of 27 (by 4 to 5%), and to such a deeper minimum in 1 of 28 (by 7% of its binding). Cells about twice as large moved 10 barriers by 0.05 eV on average (1.5% of their mean, but 45% of the smallest), and their binding energies by up to 7%, though the cases that depend most on the k-mesh weren't among them. In 4 cases VASP, on the same structures, differed by up to 0.02 eV in the barrier (at most 8%) and up to 0.13 eV in the binding energy (29% of that one).", "definitions": "A minimum counts if the guest has pulled none of the sheet's atoms from its place and lies within 3.3 Å of the defect's axis, or else only where no other was found. A landing is the lowest such one that an atom dropped from that side relaxed into, which can lie within the sheet, or at which the proposed paths stopped at over 0.5 Å from the middle on that side, if the way from there has the same top. A barrier is the path's top over that landing, so it leaves out the energy to get away again afterwards. The binding energy is the free atom's and the empty sheet's, less that of the deepest minimum that counts, which needn't lie on the path. A height is over the sheet's middle plane, as that lies about the atom. The solid metal is fcc Al.", "empty_sheet": {"cell": "C70", "unstrained_lattice_constant_A": 2.455, "faces_are_alike": true, "widest_straight_channel_radius_to_the_nuclei_A": 1.77, "buckling_A": 0.01, "cell_moment_muB": {"r²SCAN+rVV10": 0.0, "HSE06+rVV10": 0.0, "rev-vdW-DF2": 0.0, "RPBE": 0.0}, "work_function_of_the_upper_face_eV": 4.47, "about": "This is the lowest form that was found from starts near the plain cut. One whose atoms have hopped to other sites could be lower.", "largest_move_as_the_opening_relaxed_A": 0.34}, "free_atom_moment_muB": {"r²SCAN+rVV10": 1.0, "HSE06+rVV10": 1.0, "rev-vdW-DF2": 1.0, "RPBE": 1.0}, "outcome": "A trap lies on the path, out of which the atom has to climb about 3.7 eV in r²SCAN+rVV10, more than the barrier from above. In r²SCAN+rVV10 the opening holds the atom 4.7 eV more tightly than the perfect sheet does, so getting away costs more than passing.", "energies": {"barrier_from_above_eV": {"r²SCAN+rVV10": 0.27, "HSE06+rVV10": 0.47, "rev-vdW-DF2": 0.44, "RPBE": 0.5}, "binding_energy_eV": {"r²SCAN+rVV10": 5.77, "HSE06+rVV10": 5.74, "rev-vdW-DF2": 4.9, "RPBE": 4.13}, "top_over_the_free_atom_eV": {"r²SCAN+rVV10": -2.01, "HSE06+rVV10": -1.92, "rev-vdW-DF2": -1.83, "RPBE": -1.33}, "top_over_the_deepest_minimum_eV": {"r²SCAN+rVV10": 3.76, "HSE06+rVV10": 3.81, "rev-vdW-DF2": 3.07, "RPBE": 2.8}, "deepest_minimum_over_the_solid_metal_eV": {"r²SCAN+rVV10": -2.03}, "top_over_the_solid_metal_eV": {"r²SCAN+rVV10": 1.73}, "deepest_minimum_over_an_adatom_on_the_perfect_sheet_eV": {"r²SCAN+rVV10": -4.69, "HSE06+rVV10": -4.6, "rev-vdW-DF2": -3.76, "RPBE": -3.48}, "top_over_an_adatom_on_the_perfect_sheet_eV": {"r²SCAN+rVV10": -0.93, "HSE06+rVV10": -0.79, "rev-vdW-DF2": -0.68, "RPBE": -0.68}}, "agreement": {"barrier_from_above": "The 4 functionals span 0.23 eV (85% of r²SCAN+rVV10's value), and agree on the sign.", "binding_energy": "The 4 functionals span 1.64 eV (28% of r²SCAN+rVV10's value), and agree on the sign.", "top_over_the_free_atom": "The 4 functionals span 0.68 eV (34% of r²SCAN+rVV10's value), and agree on the sign."}, "landing_from_above": {"height_A": 2.07, "nearest_neighbours_A": {"C": [2.35, 2.35, 2.47, 2.47, 2.53]}, "guest_hirshfeld_moment_muB": 0.0, "guest_bader_charge_e": 0.84, "largest_move_of_a_sheet_atom_A": 0.06, "cell_moment_muB": {"r²SCAN+rVV10": 0.0, "HSE06+rVV10": 0.0, "rev-vdW-DF2": 0.0, "RPBE": 0.0}, "about_the_moments": "On the finer k-mesh r²SCAN+rVV10 gives the cell 0.75 μB, so these moments, and the splitting of any levels, come partly from the coarser one.", "work_function_of_the_upper_face_eV": 4.52}, "deepest_minimum": {"height_A": 0.01, "nearest_neighbours_A": {"C": [1.95, 1.95, 1.95, 1.95]}, "guest_hirshfeld_moment_muB": 0.07, "guest_bader_charge_e": 2.37, "sheet_bonds_opened": ["C–C from 1.81 to 2.72 Å", "C–C from 1.81 to 2.72 Å"], "largest_move_of_a_sheet_atom_A": 0.52, "cell_moment_muB": {"r²SCAN+rVV10": 1.0, "HSE06+rVV10": 1.0, "rev-vdW-DF2": 1.0, "RPBE": 1.0}, "about_the_moments": "On the finer k-mesh r²SCAN+rVV10 gives the cell 0.73 μB, so these moments, and the splitting of any levels, come partly from the coarser one.", "work_function_of_the_upper_face_eV": 4.59}, "top_of_the_path": {"height_A": 1.66, "nearest_neighbours_A": {"C": [2.17, 2.17]}, "guest_hirshfeld_moment_muB": 0.37, "guest_bader_charge_e": 1.17, "largest_move_of_a_sheet_atom_A": 0.18, "cell_moment_muB": {"r²SCAN+rVV10": 1.0, "HSE06+rVV10": 1.0, "rev-vdW-DF2": 1.0, "RPBE": 1.0}, "work_function_of_the_upper_face_eV": 4.23, "energy_of_bending_the_sheet_alone_eV": 0.89}, "path": {"about": "From above to below, in r²SCAN+rVV10, without the finer mesh. Energies count from the landing from above, and the images' include the smearing's entropy.", "steps": [{"minimum_eV": 0.0, "height_A": 2.07, "nearest_neighbours_A": {"C": [2.35, 2.35, 2.47, 2.47, 2.53]}}, {"hop": "climbed", "top_eV": 0.19, "images_height_A": [2.07, 2.09, 2.07, 1.99, 1.96], "images_eV": [0.0, 0.06, 0.15, 0.19, 0.1], "images_cell_moment_muB": [0, 0, 0, 0, 0]}, {"minimum_eV": 0.1, "height_A": 1.96, "nearest_neighbours_A": {"C": [2.43, 2.44, 2.45, 2.45]}}, {"hop": "climbed", "top_eV": 0.29, "images_height_A": [1.96, 1.93, 1.66, 0.8, 0.12, 0.01], "images_eV": [0.1, 0.19, 0.29, -2.3, -3.43, -3.44], "images_cell_moment_muB": [0.0, 0.0, 1.0, 1.0, 1.0, 1.0]}, {"minimum_eV": -3.44, "height_A": 0.01, "nearest_neighbours_A": {"C": [1.95, 1.95, 1.95, 1.95]}}, {"hop": "climbed", "top_eV": 0.29, "images_height_A": [-0.01, -0.18, -0.91, -1.66, -1.88, -1.96], "images_eV": [-3.44, -3.42, -1.93, 0.29, 0.19, 0.1], "images_cell_moment_muB": [1.0, 1.0, 1.0, 1.0, 0.0, 0.0]}, {"minimum_eV": 0.1, "height_A": -1.96, "nearest_neighbours_A": {"C": [2.43, 2.44, 2.45, 2.45]}}, {"hop": "a copy of another by symmetry", "top_eV": 0.19, "images_height_A": [-1.96, -1.99, -2.07, -2.09, -2.07], "images_eV": [0.1, 0.19, 0.15, 0.06, 0.0], "images_cell_moment_muB": [0, 0, 0, 0, 0]}, {"minimum_eV": 0.0, "height_A": -2.07, "nearest_neighbours_A": {"C": [2.35, 2.35, 2.47, 2.47, 2.53]}}], "crosses_this_far_from_the_axis_A": 0.0}, "structures": {"about": "Cartesian positions in Å, from r²SCAN+rVV10, of the guest and of 24 of the sheet's atoms about its way.", "cell": [[14.728, 0.0, 0.0], [-7.364, 12.755, 0.0], [0.0, 0.0, 14.0]], "empty": ["C -1.94 2.46 0.00", "C -0.87 1.54 0.00", "C -1.89 3.87 0.00", "C 1.89 -3.87 0.01", "C 0.87 -1.54 0.00", "C 1.94 -2.46 0.00", "C 1.77 0.02 0.00", "C 3.10 -0.45 0.00", "C 0.43 2.20 0.00", "C 1.69 1.48 0.00", "C 0.53 3.72 0.00", "C 3.20 -1.84 0.01", "C 4.29 0.30 0.00", "C 2.95 2.32 0.00", "C -4.29 -0.30 0.00", "C -4.23 -1.71 0.00", "C -2.95 -2.32 0.00", "C -3.10 0.45 0.00", "C -1.77 -0.02 0.00", "C -3.20 1.84 0.00", "C -0.53 -3.72 0.00", "C 0.64 -4.52 0.00", "C -1.69 -1.48 0.00", "C -0.43 -2.20 0.00"], "landing_from_above": ["Al -1.93 1.11 2.07", "C -1.95 2.45 -0.01", "C -0.89 1.49 -0.01", "C -1.89 3.87 0.01", "C 1.89 -3.86 0.00", "C 0.89 -1.51 -0.01", "C 1.94 -2.45 0.00", "C 1.75 -0.02 -0.01", "C 3.09 -0.46 0.00", "C 0.45 2.19 -0.02", "C 1.68 1.47 -0.02", "C 0.53 3.70 -0.01", "C 3.20 -1.85 0.01", "C 4.29 0.30 0.00", "C 2.95 2.31 -0.02", "C -4.30 -0.30 0.01", "C -4.23 -1.71 0.00", "C -2.94 -2.31 -0.01", "C -3.10 0.46 -0.01", "C -1.74 0.03 -0.01", "C -3.21 1.85 0.02", "C -0.53 -3.71 -0.02", "C 0.64 -4.52 -0.01", "C -1.67 -1.49 -0.02", "C -0.43 -2.19 -0.02"], "deepest_minimum": ["Al 0.00 0.00 0.02", "C -1.79 2.48 -0.12", "C -0.54 1.86 -0.23", "C -1.82 3.91 -0.12", "C 1.82 -3.91 0.13", "C 0.54 -1.86 0.25", "C 1.79 -2.48 0.14", "C 1.88 0.46 -0.22", "C 3.04 -0.31 -0.11", "C 0.65 2.57 -0.27", "C 1.90 1.84 -0.27", "C 0.63 3.96 -0.22", "C 3.03 -1.75 0.01", "C 4.30 0.37 -0.12", "C 3.12 2.53 -0.22", "C -4.30 -0.37 0.13", "C -4.32 -1.79 0.16", "C -3.12 -2.53 0.21", "C -3.04 0.31 0.14", "C -1.88 -0.46 0.25", "C -3.03 1.75 0.01", "C -0.63 -3.96 0.21", "C 0.61 -4.64 0.16", "C -1.90 -1.84 0.28", "C -0.65 -2.57 0.28"], "top_of_the_path": ["Al -0.19 -0.33 1.64", "C -1.92 2.46 0.00", "C -0.80 1.63 -0.13", "C -1.87 3.88 0.01", "C 1.87 -3.86 0.10", "C 0.78 -1.57 0.13", "C 1.91 -2.45 0.15", "C 1.81 0.12 -0.13", "C 3.09 -0.43 0.00", "C 0.49 2.28 -0.12", "C 1.73 1.57 -0.12", "C 0.56 3.77 -0.09", "C 3.16 -1.83 0.10", "C 4.30 0.32 0.01", "C 2.99 2.37 -0.09", "C -4.28 -0.31 0.10", "C -4.25 -1.73 0.00", "C -2.99 -2.37 -0.10", "C -3.07 0.43 0.15", "C -1.75 -0.11 0.13", "C -3.16 1.82 0.10", "C -0.56 -3.78 -0.10", "C 0.63 -4.55 0.00", "C -1.73 -1.59 -0.13", "C -0.51 -2.30 -0.13"]}, "run_times": ["relaxation with r²SCAN+rVV10 in our DFT code (2 atoms): 4 s on 8 vCPUs (AMD EPYC).", "starting structures, relaxed by the learned potential PET-MAD-S 1.6 (70 atoms): 71 s on 4 vCPUs (AMD EPYC).", "r²SCAN+rVV10 relaxations in our DFT code, with searches for lower electronic states, 24 runs (70 to 71 atoms): 85 to 188 s each on 16 vCPUs (AMD EPYC).", "a search for resting places and paths, by the learned potential PET-MAD-S 1.6 (71 atoms): 280 s on 8 vCPUs (AMD EPYC).", "r²SCAN+rVV10 climbing elastic band in our DFT code, with a search for lower electronic states at its top, 3 runs (71 atoms): 213 to 583 s each on 16 vCPUs (AMD EPYC).", "single points in our DFT code, with searches for lower electronic states, by r²SCAN+rVV10, rev-vdW-DF2, RPBE, 5 runs (1 to 71 atoms): 145 to 244 s each on 16 vCPUs (AMD EPYC).", "HSE06+rVV10 single point in our DFT code, started from r²SCAN+rVV10's, with searches for lower electronic states, 4 runs (1 to 71 atoms): 30 to 39 s each on one H200.", "HSE06+rVV10 single point in our DFT code, started from r²SCAN+rVV10's, with searches for lower electronic states (71 atoms): 31 s on one H100.", "single points in our DFT code, with searches for lower electronic states, by r²SCAN+rVV10 (70 atoms): 66 s on 16 vCPUs (AMD EPYC).", "r²SCAN+rVV10 relaxation of the solid metal in our DFT code (1 atoms): 6 s on 8 vCPUs (AMD EPYC)."]}